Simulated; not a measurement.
{"formula": "Cs6TiS4", "space_group": "P6_3mc", "property": "relaxed structure and formation energy", "method": {"name": "r²SCAN+rVV10", "program": "dft"}, "notes": ["A learned potential took the relaxation's first steps, and DFT finished it. No distortion of lower symmetry was looked for, except any that an order of spins or orbitals brings, so the crystal may be unstable against one.", "The hull is built from a list of measured and predicted phases of these elements, in the same method. Most of those were relaxed by a learned potential and then loosely by DFT, which in a few left the potential's cell as it was.", "In our tests the cohesive energies of 22 transition metals missed by 0.4 eV per atom on average, and a compound carries its elements' errors in proportion.", "A label such as Cs1 counts that element's sites, in the structure's order.", "The formation energy is relative to bcc Cs, ω-Ti (lower in r²SCAN+rVV10 than its usual form) and orthorhombic S₈.", "Our list of phases has no other structure of this formula, so none was compared.", "r²SCAN+rVV10 can choose the wrong magnetic order, or give one to a crystal that really has none."], "caution": "Some of these results are doubtful; see the notes after them.", "structure": {"cell": {"a": 10.766, "c": 8.303}, "sites": [["Cs", "6c", 0.1369, 0.8631, 0], ["Cs", "6c", 0.4671, 0.5329, 0.3064], ["Ti", "2b", "1/3", "2/3", 0.7069], ["S", "2b", "1/3", "2/3", 0.9936], ["S", "6c", 0.2127, 0.7873, 0.6125]], "relaxed_in": "r²SCAN+rVV10", "before_relaxation": {"source": "a calculated one from the Alexandria database", "space_group": "P6_3mc", "cell": {"a": 11.125, "c": 8.504}, "sites": [["Cs", "6c", 0.1371, 0.8629, 0], ["Cs", "6c", 0.4657, 0.5343, 0.3223], ["Ti", "2b", "1/3", "2/3", 0.7218], ["S", "2b", "1/3", "2/3", 0.9992], ["S", "6c", 0.2188, 0.7812, 0.6296]]}}, "values": {"formation_energy_eV_per_atom": -1.332, "energy_above_hull_meV_per_atom": 32, "cohesive_energy_eV_per_atom": 3.32, "band_gap_eV": 0.3, "gap_is_direct": false, "least_direct_gap_eV": 0.34, "density_g_per_cm3": 3.88, "volume_Å3_per_atom": 37.88, "magnetic_order": "antiferromagnetic", "kind_of_order_is_decided_in_this_method": true, "net_moment_μB_per_formula_unit": 0.0, "dimensions_of_bonding": 3, "is_polar": true, "nearest_neighbours_Å": {"Ti–S": 2.38, "Cs–S": 3.48}, "neighbours": {"Cs1": "4 S (1 at 3.51, 2 at 3.61 and 1 at 3.66 Å) [CsS₄, with angles of 65, 99, 108 and 145°]", "Cs2": "6 S at 3.48 to 4.03 Å, 1 Ti at 3.81 Å and 4 Cs (2 at 4.03 and 2 at 4.12 Å)", "Ti": "4 S at 2.38 Å [TiS₄ tetrahedron]", "S1": "1 Ti at 2.38 Å and 9 Cs (3 at 3.60, 3 at 3.66 and 3 at 4.03 Å)", "S2": "1 Ti at 2.38 Å and 7 Cs at 3.48 to 3.62 Å"}, "lowest_mixture_of_other_formulas": [{"formula": "Cs2S", "space_group": "Pnma", "share_of_atoms": 0.614, "formation_energy_eV_per_atom": -1.279, "structure_is_from": "the Materials Project"}, {"formula": "Cs3TiS3", "space_group": "P2_1/c", "share_of_atoms": 0.318, "formation_energy_eV_per_atom": -1.551, "structure_is_from": "Alexandria"}, {"formula": "Ti2S", "space_group": "Pnnm", "share_of_atoms": 0.068, "formation_energy_eV_per_atom": -1.248, "structure_is_from": "the Materials Project"}], "energy_above_that_mixture_meV_per_atom": 32}, "notes_on_the_results": {"notes": ["The relaxed crystal is itself among the listed phases, one from Alexandria.", "A distortion to a lower symmetry strains the crystal by up to 0.4% and shifts atoms by up to 0.07 Å, which is averaged out in the structure that is given.", "The least direct gap lies at L.", "Calculated moments can open a gap as narrow as this crystal's in one that is really a metal, as r²SCAN's do in TaSe₂, though a real gap may also be wider."], "on_the_method": {"known_error": "On compounds with a large volume per atom in our tests, it missed measured formation enthalpies by 0.06 eV per atom and volumes by 1.7% on average. Its competing phases and elements may have used any of our builds. Put on one zero, their energies agreed within 0.13 meV per atom in nine of ten, but about one magnetic run in fifty ended in another state."}}, "run_times": {"relaxation_and_ground_state": ["The learned potential PET-MAD, first guess at the structure, which DFT may not use (22 atoms): 14 s on 4 vCPUs (AMD EPYC).", "r²SCAN+rVV10 single point, 4 runs (22 atoms, spin-polarised): from 37 s (80 k-points, light settings) to 4.8 min (3×3×3 k-mesh) on 16 vCPUs, summing to 9.6 min.", "r²SCAN+rVV10 relaxation, 2 runs (22 atoms, spin-polarised): 7.5 min (150 k-points, 2 steps) and 22 min (80 k-points, 10 steps) on 16 vCPUs (Intel Xeon).", "r²SCAN+rVV10 single point, 8 runs: from 22 s (22 atoms, 80 k-points, light settings) to 2.2 min (44 atoms, 40 k-points, spin-polarised, light settings) on 16 vCPUs, summing to 12 min.", "r²SCAN+rVV10 relaxation, 5 runs (44 atoms, spin-polarised): from 85 s (24 k-points, 2 steps) to 5.2 min (24 k-points, 4 steps) on 16 vCPUs (Intel Xeon), summing to 17 min.", "r²SCAN+rVV10 single point with band energies, 2 runs (22 atoms, 48 k-points, spin-polarised): 2.4 min (bands at 101 k-points) and 3.5 min (bands at 91 k-points) on 16 vCPUs (Intel Xeon).", "Together these used 20 vCPU-hours."]}}